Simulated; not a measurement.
{"material": "amorphous Zn₀.₆Ti₀.₄O₁.₀₂N₀.₂₅ on 4H-SiC", "family": "amorphous insulators on GaN and silicon carbide", "design": {"channel": "4H-SiC", "host": "Zn", "guest": "Ti", "share": 0.4, "nitrogen": 0.2}, "what": "one cell of amorphous Zn₀.₆Ti₀.₄O₁.₀₂N₀.₂₅", "formula": "Ti22Zn33N14O56", "method": "Quenched from the melt with the learned potential PET-MAD, which also gave the vibrations, and relaxed with its cell in r²SCAN (our DFT code). The gap with vibrations is from one snapshot, so its difference from the gap at rest is noisy. A gap is at Γ. It passes over one filled level for every 20 anions, and up to as many empty ones that are spread over fewer than ten atoms. The optical permittivity is from r²SCAN in VASP.", "check_against_measurements": {"summary": "Barriers for holes were compared with 18 photoemission values from three groups, mostly of simple oxides on GaN. A change of insulator within one group's values was 0.63 eV off, against 1.03 eV for predicting no change, but among the metal oxides alone it was hardly better than predicting no change. Barriers for electrons failed the same check (1.6 eV off, no better than no change), and oxynitrides, the interface's own dipole and the other properties are unchecked.", "properties": {"barrier for holes": {"bar": "missed, with an error in a change of 0.63 eV, where 0.5 was allowed and predicting no change gives 1.03", "least_change_taken_as_resolved": "0.65 eV"}}, "failed": {"barrier for electrons": "an error in a change of 1.63 eV, against a bar of 0.50 and 1.60 for predicting no change"}}, "known_limit": "Against 12 measured cases on GaN and SiC, ten of this method's conduction edges were within about 0.8 eV, as often high as low. MgO's was about 3 eV too low, and that of an oxide of Al and Ti 1.5 eV too high. So a change in the barrier for electrons between insulators was no better than predicting none.", "caveats": ["By our own rule, a cell is partly crystallised if its cations' strongest Bragg peak is over half a perfect crystal's. Glassy ones have 0.15 to 0.4 of it, and some lie between.", "The hybrid's gaps of these glasses can miss those of real films by about 2 eV either way. Silica's is 9.9 eV against a measured 8.9 (Afanas'ev and Stesmans, 2000), and MgO's barriers on GaN are 2.3 eV for holes and 0.1 for electrons, against a measured 1.2 and 2.8 (Supardan and colleagues, 2019)."], "quench_ps": 15.3, "partly_crystallised": false, "density_g_cm3": 4.676, "optical_permittivity_zz": 4.83, "gap_ev": {"r2scan": 2.834, "hse06": 3.963, "dielectric_dependent_pbe0": 4.332, "dielectric_dependent_pbe0_with_vibrations": 4.175}, "cations": {"Ti": {"anions_around": 5.136, "median_bond_angstrom": 1.934}, "Zn": {"anions_around": 4.121, "median_bond_angstrom": 1.994}}, "largest_force_left_ev_angstrom": 0.027, "structure_from_learned_potential": {"lattice_angstrom": [[11.512, 0.0, 0.0], [0.0, 11.512, 0.0], [0.0, 0.0, 11.512]], "sites_fractional": [["Ti", 0.9136, 0.6287, 0.2561], ["N", 0.012, 0.9014, 0.3686], ["O", 0.2976, 0.0222, 0.0296], ["O", 0.0819, 0.3611, 0.9711], ["Zn", 0.7328, 0.5033, 0.7705], ["Ti", 0.612, 0.7094, 0.9501], ["O", 0.8877, 0.9635, 0.6485], ["Zn", 0.5235, 0.9114, 0.7814], ["Zn", 0.3938, 0.8018, 0.158], ["Zn", 0.6202, 0.0783, 0.5891], ["Zn", 0.1918, 0.149, 0.459], ["O", 0.0238, 0.1447, 0.4419], ["O", 0.6609, 0.7105, 0.5753], ["O", 0.1032, 0.8105, 0.0507], ["Zn", 0.9965, 0.9911, 0.5149], ["Ti", 0.106, 0.7025, 0.9387], ["Zn", 0.8341, 0.5312, 0.0089], ["O", 0.5027, 0.8207, 0.4193], ["Ti", 0.4047, 0.6932, 0.4388], ["Zn", 0.9857, 0.3209, 0.3963], ["N", 0.1332, 0.9875, 0.6256], ["Zn", 0.017, 0.3882, 0.1307], ["O", 0.7377, 0.1381, 0.8386], ["O", 0.2246, 0.8518, 0.2372], ["O", 0.205, 0.5235, 0.6041], ["Zn", 0.3645, 0.2614, 0.7357], ["O", 0.8976, 0.7669, 0.1806], ["Zn", 0.4655, 0.9856, 0.3758], ["O", 0.4027, 0.4308, 0.0756], ["O", 0.727, 0.2663, 0.1141], ["Zn", 0.5472, 0.6406, 0.6749], ["O", 0.2707, 0.8069, 0.4879], ["O", 0.2524, 0.2632, 0.0837], ["Zn", 0.7726, 0.1835, 0.4116], ["O", 0.9865, 0.2216, 0.7497], ["O", 0.8436, 0.3907, 0.882], ["O", 0.6198, 0.6815, 0.1088], ["O", 0.7837, 0.8468, 0.4731], ["O", 0.5785, 0.4328, 0.2267], ["Ti", 0.576, 0.176, 0.8266], ["Zn", 0.3382, 0.0216, 0.8572], ["O", 0.3878, 0.308, 0.3584], ["N", 0.7333, 0.6052, 0.8969], ["Zn", 0.0303, 0.5704, 0.6173], ["Ti", 0.8511, 0.7288, 0.8685], ["Zn", 0.7677, 0.3867, 0.2258], ["Zn", 0.4984, 0.5691, 0.1361], ["Ti", 0.488, 0.0235, 0.0685], ["Ti", 0.2432, 0.0016, 0.1817], ["Zn", 0.5456, 0.3098, 0.1012], ["O", 0.4059, 0.6618, 0.5885], ["O", 0.4819, 0.5885, 0.9517], ["Zn", 0.3716, 0.7313, 0.8912], ["Zn", 0.2119, 0.5183, 0.7812], ["O", 0.3568, 0.9213, 0.7181], ["O", 0.4821, 0.1622, 0.1224], ["Ti", 0.2587, 0.4241, 0.4966], ["O", 0.8489, 0.7322, 0.7115], ["N", 0.0683, 0.9993, 0.1533], ["Zn", 0.8353, 0.9192, 0.3314], ["Ti", 0.058, 0.8401, 0.2251], ["O", 0.6466, 0.9914, 0.0934], ["N", 0.5231, 0.2078, 0.6718], ["O", 0.0757, 0.7298, 0.601], ["O", 0.1956, 0.5914, 0.0427], ["Ti", 0.2817, 0.9481, 0.5801], ["Ti", 0.6597, 0.7378, 0.4072], ["O", 0.0828, 0.0574, 0.9047], ["Ti", 0.4787, 0.4481, 0.8804], ["Ti", 0.8142, 0.4817, 0.4725], ["N", 0.2263, 0.6869, 0.8203], ["O", 0.6926, 0.8305, 0.2846], ["O", 0.9684, 0.6241, 0.9351], ["O", 0.3372, 0.3199, 0.5837], ["Zn", 0.2465, 0.7057, 0.6499], ["O", 0.2578, 0.1657, 0.8123], ["Zn", 0.1023, 0.7651, 0.4383], ["O", 0.7589, 0.4482, 0.6213], ["Zn", 0.7194, 0.8267, 0.1208], ["Ti", 0.4955, 0.4463, 0.3636], ["N", 0.5072, 0.0449, 0.8908], ["Zn", 0.8531, 0.1251, 0.7015], ["Zn", 0.0275, 0.8618, 0.701], ["O", 0.0456, 0.4751, 0.7552], ["O", 0.4521, 0.8257, 0.0059], ["Ti", 0.761, 0.8386, 0.6245], ["O", 0.2143, 0.1172, 0.2859], ["Ti", 0.256, 0.4098, 0.0319], ["Ti", 0.0098, 0.9566, 0.9954], ["O", 0.5474, 0.4841, 0.7421], ["Ti", 0.0033, 0.1022, 0.2768], ["N", 0.5681, 0.3149, 0.9211], ["Ti", 0.9922, 0.3557, 0.8377], ["O", 0.7541, 0.1829, 0.5788], ["O", 0.4171, 0.9614, 0.2165], ["O", 0.5456, 0.6069, 0.3918], ["O", 0.1888, 0.4407, 0.1973], ["Zn", 0.1122, 0.1081, 0.7399], ["O", 0.5286, 0.7478, 0.8041], ["O", 0.645, 0.9392, 0.6695], ["Zn", 0.1911, 0.161, 0.9757], ["O", 0.5644, 0.3667, 0.4737], ["O", 0.0149, 0.2526, 0.2269], ["O", 0.5666, 0.1158, 0.431], ["N", 0.8895, 0.4969, 0.1601], ["Zn", 0.7297, 0.9914, 0.9288], ["O", 0.3639, 0.6536, 0.2251], ["O", 0.7892, 0.6179, 0.3706], ["N", 0.8401, 0.0825, 0.2945], ["Ti", 0.4455, 0.2147, 0.486], ["O", 0.9673, 0.4996, 0.4845], ["O", 0.3415, 0.527, 0.4023], ["Ti", 0.2092, 0.5996, 0.2033], ["O", 0.9979, 0.8336, 0.8663], ["Zn", 0.7415, 0.2803, 0.9501], ["O", 0.3158, 0.4093, 0.8588], ["N", 0.8138, 0.3482, 0.3845], ["Zn", 0.7635, 0.1041, 0.1485], ["O", 0.1547, 0.3313, 0.4221], ["Zn", 0.2454, 0.2835, 0.2585], ["Zn", 0.6468, 0.3217, 0.6181], ["N", 0.0801, 0.6615, 0.2873], ["O", 0.8716, 0.0227, 0.0227], ["N", 0.3448, 0.0799, 0.4956], ["N", 0.7384, 0.8251, 0.9391]]}, "structure_after_r2scan": {"lattice_angstrom": [[11.534, 0.172, 0.161], [0.172, 11.423, -0.347], [0.161, -0.347, 11.612]], "sites_fractional": [["Ti", 0.9078, 0.6301, 0.2529], ["N", 0.9935, 0.8937, 0.3825], ["O", 0.2929, 0.033, 0.0269], ["O", 0.0926, 0.3604, 0.9686], ["Zn", 0.7372, 0.5013, 0.7756], ["Ti", 0.611, 0.7086, 0.948], ["O", 0.884, 0.959, 0.647], ["Zn", 0.5148, 0.9057, 0.7835], ["Zn", 0.4468, 0.7864, 0.162], ["Zn", 0.6242, 0.0698, 0.5848], ["Zn", 0.194, 0.1534, 0.4303], ["O", 0.0241, 0.1446, 0.436], ["O", 0.6715, 0.7054, 0.5732], ["O", 0.1493, 0.8567, 0.0099], ["Zn", 0.0031, 0.9997, 0.5195], ["Ti", 0.1197, 0.7195, 0.9341], ["Zn", 0.8551, 0.5336, 0.0055], ["O", 0.5002, 0.8152, 0.4103], ["Ti", 0.4056, 0.6849, 0.4364], ["Zn", 0.987, 0.3341, 0.4021], ["N", 0.1283, 0.9809, 0.6311], ["Zn", 0.0359, 0.3934, 0.1416], ["O", 0.7407, 0.1331, 0.8394], ["O", 0.2016, 0.8186, 0.2178], ["O", 0.2117, 0.5229, 0.6002], ["Zn", 0.3609, 0.2606, 0.7381], ["O", 0.9014, 0.7643, 0.1688], ["Zn", 0.4462, 0.977, 0.3706], ["O", 0.4076, 0.4349, 0.0635], ["O", 0.7281, 0.2615, 0.1093], ["Zn", 0.5532, 0.6324, 0.6672], ["O", 0.2673, 0.799, 0.4852], ["O", 0.2532, 0.2743, 0.0903], ["Zn", 0.7741, 0.2008, 0.4209], ["O", 0.9859, 0.2215, 0.742], ["O", 0.8527, 0.3891, 0.8853], ["O", 0.5949, 0.6927, 0.1136], ["O", 0.742, 0.8762, 0.4819], ["O", 0.5695, 0.4237, 0.2253], ["Ti", 0.5782, 0.1712, 0.8258], ["Zn", 0.3367, 0.0278, 0.8586], ["O", 0.3909, 0.2924, 0.3627], ["N", 0.7392, 0.6037, 0.9065], ["Zn", 0.0369, 0.5642, 0.6241], ["Ti", 0.8528, 0.7304, 0.8728], ["Zn", 0.7879, 0.3754, 0.2204], ["Zn", 0.4996, 0.5574, 0.1436], ["Ti", 0.4825, 0.0145, 0.0657], ["Ti", 0.2273, 0.969, 0.1547], ["Zn", 0.5508, 0.2999, 0.0945], ["O", 0.4127, 0.6662, 0.5869], ["O", 0.4783, 0.5948, 0.9467], ["Zn", 0.3729, 0.7316, 0.8921], ["Zn", 0.2194, 0.5164, 0.7749], ["O", 0.3583, 0.9275, 0.7106], ["O", 0.4694, 0.1635, 0.1338], ["Ti", 0.2643, 0.4122, 0.4916], ["O", 0.8443, 0.7357, 0.7184], ["N", 0.0493, 0.9881, 0.1606], ["Zn", 0.8211, 0.9326, 0.3495], ["Ti", 0.0346, 0.839, 0.2376], ["O", 0.6347, 0.9919, 0.1026], ["N", 0.52, 0.2024, 0.6777], ["O", 0.0736, 0.7251, 0.6051], ["O", 0.2024, 0.6245, 0.0405], ["Ti", 0.2781, 0.9464, 0.5776], ["Ti", 0.6578, 0.743, 0.4089], ["O", 0.0673, 0.0826, 0.9154], ["Ti", 0.4785, 0.4478, 0.8804], ["Ti", 0.8094, 0.4936, 0.4799], ["N", 0.2326, 0.6879, 0.8132], ["O", 0.7036, 0.8217, 0.2838], ["O", 0.9765, 0.6397, 0.9379], ["O", 0.3318, 0.3094, 0.5856], ["Zn", 0.2472, 0.7038, 0.6442], ["O", 0.2533, 0.1685, 0.8156], ["Zn", 0.087, 0.7542, 0.4441], ["O", 0.7547, 0.4475, 0.6229], ["Zn", 0.7241, 0.8285, 0.1222], ["Ti", 0.5027, 0.4386, 0.3701], ["N", 0.5053, 0.0477, 0.8972], ["Zn", 0.8512, 0.128, 0.6994], ["Zn", 0.0215, 0.8633, 0.7038], ["O", 0.0538, 0.4699, 0.7561], ["O", 0.4517, 0.8378, 0.0014], ["Ti", 0.7572, 0.843, 0.6313], ["O", 0.2161, 0.0972, 0.2618], ["Ti", 0.2558, 0.4195, 0.0414], ["Ti", 0.0078, 0.9683, 0.9926], ["O", 0.551, 0.4791, 0.741], ["Ti", 0.992, 0.111, 0.2756], ["N", 0.574, 0.3148, 0.9204], ["Ti", 0.0022, 0.3535, 0.8372], ["O", 0.7497, 0.1824, 0.5823], ["O", 0.4027, 0.9476, 0.2096], ["O", 0.5547, 0.5986, 0.3973], ["O", 0.1876, 0.4734, 0.1839], ["Zn", 0.1131, 0.1062, 0.7469], ["O", 0.5385, 0.7428, 0.8035], ["O", 0.6455, 0.9462, 0.6895], ["Zn", 0.184, 0.1792, 0.9781], ["O", 0.5612, 0.3528, 0.4793], ["O", 0.0029, 0.2577, 0.2265], ["O", 0.5598, 0.097, 0.4355], ["N", 0.8933, 0.494, 0.1569], ["Zn", 0.7284, 0.9915, 0.929], ["O", 0.3696, 0.6582, 0.239], ["O", 0.794, 0.624, 0.3747], ["N", 0.8309, 0.0892, 0.2986], ["Ti", 0.4432, 0.2047, 0.4881], ["O", 0.9628, 0.5, 0.4952], ["O", 0.3542, 0.5171, 0.4062], ["Ti", 0.2104, 0.6395, 0.1998], ["O", 0.9875, 0.8454, 0.8696], ["Zn", 0.7486, 0.2802, 0.9475], ["O", 0.3217, 0.4105, 0.8521], ["N", 0.8115, 0.3603, 0.3838], ["Zn", 0.7573, 0.1018, 0.1542], ["O", 0.1524, 0.3306, 0.4256], ["Zn", 0.3297, 0.2141, 0.2216], ["Zn", 0.6318, 0.3289, 0.6285], ["N", 0.0657, 0.6602, 0.2927], ["O", 0.8619, 0.0241, 0.0275], ["N", 0.3334, 0.0738, 0.4869], ["N", 0.7326, 0.826, 0.948]]}, "run_times": ["r²SCAN and HSE06 on the channel's crystal in our DFT code (8 atoms): 8 s on 16 vCPUs (Intel Xeon).", "melt, quench and vibrations of the glass with PET-MAD, 6 runs (125 atoms): 2,116 to 4,149 s each on 4 vCPUs (AMD EPYC).", "r²SCAN relaxation of the glass in our DFT code, 6 runs (125 atoms): 330 to 1,389 s each on 16 vCPUs (AMD EPYC, Intel Xeon).", "levels of the glass in our DFT code, once with HSE06 and twice with dielectric-dependent PBE0, 6 runs (125 atoms): 456 to 1,159 s each on 16 vCPUs (AMD EPYC, Intel Xeon).", "melt and quench of the insulator on the channel with PET-MAD, 10 runs (293 atoms): 778 to 2,453 s each on 16 vCPUs (AMD EPYC, Intel Xeon).", "r²SCAN relaxation of the stack in our DFT code, 10 runs (389 atoms): 245 to 793 s each on 16 vCPUs (AMD EPYC, Intel Xeon)."]}